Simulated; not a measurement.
{"formula": "NaNiO2", "space_group": "C2/m", "property": "magnetic ordering temperature, exchange couplings and magnons", "method": {"name": "r²SCAN+U (U = 2.4 eV on Ni) fit to collinear orders' energies, with a classical Monte Carlo", "program": "The DFT code and UppASD 6.0.2", "known_error": "On oxides and fluorides with a U it was mostly too low, and came within a quarter of the measured ordering temperature for 7 of 9 in our first test but only 1 of 11 in a second, where it gave 0.1 to 2 times the measured one, and it was far too high for a ferromagnetic iodide."}, "notes": ["The couplings are from the energies of collinear orders, with the relaxed crystal held. 32 runs were made, in cells of up to 16 atoms. The k-meshes have 120 to 240 points.", "The magnons are from linear spin-wave theory without anisotropy.", "The Curie–Weiss temperature is much rougher than an ordering temperature, and can have the wrong sign where couplings compete.", "A coupling's neighbours are the number of such pairs that an atom of its first site has, on average.", "With the same couplings, quantum spins S would have mean-field and Curie–Weiss temperatures (S + 1)/S times as large as these classical ones.", "With a U the couplings and magnons may still be too strong. Classical spins order too low, which can hide that in the temperature.", "The remaining notes are on the crystal's structure and ground state.", "In our tests on oxides, the gap in r²SCAN with a U missed measured ones by 0.5 eV on average, and was about as often too wide as too narrow.", "r²SCAN+U can choose the wrong magnetic order, or give one to a crystal that really has none."], "values": {"neel_temperature_K": 26, "mean_field_temperature_K": 40, "curie_weiss_temperature_K": 6.3, "model_keeps_the_order": true, "magnon_bandwidth_meV": 35, "fastest_magnon_speed_km_per_s": 4.9, "slowest_magnon_speed_km_per_s": 2.1, "mean_spins_with_what_they_induce_μB": {"Ni": 1.0}, "chief_couplings": [{"pair": "Ni–Ni", "distance_Å": 2.83, "neighbours": 2, "spins": "parallel", "J_meV": 2.55}, {"pair": "Ni–Ni", "distance_Å": 3.02, "neighbours": 4, "spins": "opposed", "J_meV": -1.09}, {"pair": "Ni–Ni", "distance_Å": 5.02, "neighbours": 4, "spins": "opposed", "J_meV": 0.02}, {"pair": "Ni–Ni", "distance_Å": 5.34, "neighbours": 2, "spins": "parallel", "J_meV": -0.13}, {"pair": "Ni–Ni", "distance_Å": 5.44, "neighbours": 4, "spins": "opposed", "J_meV": 0.02}, {"pair": "Ni–Ni", "distance_Å": 5.66, "neighbours": 2, "spins": "parallel", "J_meV": -0.19}, {"pair": "Ni–Ni", "distance_Å": 6.04, "neighbours": 4, "spins": "parallel", "J_meV": 0.27}, {"pair": "Ni–Ni", "distance_Å": 6.19, "neighbours": 2, "spins": "parallel", "J_meV": -0.02}, {"pair": "Ni–Ni", "distance_Å": 6.25, "neighbours": 4, "spins": "parallel", "J_meV": 0.12}, {"pair": "Ni–Ni", "distance_Å": 7.13, "neighbours": 4, "spins": "opposed", "J_meV": -0.03}]}, "structure": {"cell": {"a": 5.338, "b": 2.831, "c": 5.572, "beta": 110.92}, "sites": [["Na", "2a", 0, 0, 0], ["Ni", "2d", 0, 0.5, 0.5], ["O", "4i", 0.2136, 0, 0.6975]], "relaxed_in": "r²SCAN+U (U = 2.4 eV on Ni)", "starting_structure": "a measured one from the Crystallography Open Database"}, "measured": ["The measured magnetic order is antiferromagnetic, in ferromagnetic layers stacked antiferromagnetically, at 5 K, by neutron diffraction, on a powder (Lewis et al., arXiv:cond-mat/0409727, 2004).", "The measured Néel temperature is 20 K, from a peak in the susceptibility, on a powder (de Brion et al., arXiv:cond-mat/0608238, 2006).", "The measured Weiss temperature is 36 K, from the magnetic susceptibility, on a powder (de Brion et al., arXiv:cond-mat/0608238, 2006).", "A real order can be non-collinear, or repeat over a longer distance than any of the few arrangements that are calculated.", "A measured Weiss temperature is the intercept of a fit, and depends on the range that is fitted and on the crystal field as well as on the exchange."], "ground_state": {"method": "r²SCAN+U", "program": "dft", "energy_above_hull_meV_per_atom": 0, "magnetic_order": "antiferromagnetic"}, "notes_on_the_results": {"notes": ["They are fitted to E = −Σ J e·e over pairs of unit vectors, so a positive J favours parallel spins. There are 13 couplings, out to 7.1 Å, which take in those of longer bonds. Of the couplings, 3 are too small to tell from none, and taken as none. The fit misses the energies by 0.02 meV per spin, where those energies span 8.8 meV per spin.", "All of one atom's couplings add up to: Ni +10.3 meV. In such a sum each counts as positive where it favours this order. In the model, parallel spins lie 4.3 meV per spin above this order, with the structure held.", "In the model this order is stable against every small turn, so no spiral, canting or other order lies lower."]}, "run_times": {"this_property": ["r²SCAN+U single point, 10 runs (8 atoms, 240 k-points, spin-polarised): 10 to 25 s each on 4 vCPUs (AMD EPYC), summing to 3.0 min.", "r²SCAN+U single point, 22 runs (16 atoms, spin-polarised): from 8 s to 23 s (both of those: 120 k-points) on 16 vCPUs, summing to 4.5 min.", "UppASD, classical Heisenberg Monte Carlo temperature scan with the model's ground state and spin waves (2 spins and 32 couplings per cell, supercells of some thousands of spins): 19 s on 16 vCPUs (AMD EPYC).", "Together these used 89 vCPU-minutes."]}}